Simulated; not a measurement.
{"formula": "Ca4YbO(BO3)3", "space_group": "Cm", "property": "band gap and magnetic moments under pressure", "method": {"name": "r²SCAN, from cells of slightly less and more volume with the shape and atoms relaxed, at 0 K", "program": "dft", "known_error": "In our tests of r²SCAN on nine mostly stiff crystals without moments, the gap's dE/d ln V was on average 1.0 eV from the measured one and its dE/dP 7 meV per GPa, though a soft crystal's error per GPa can be many times that, and those tests say nothing of a magnet's slopes."}, "notes": ["The slopes leave out spin–orbit coupling, which can change them.", "The remaining notes are on the crystal's structure and ground state.", "r²SCAN binds trivalent Yb too weakly, by about 0.6 eV for each Yb atom beyond its usual error, and divalent YbCl₂ by 0.4, in our tests against measurement. It also puts Yb's filled 4f levels too high, which narrows the gap of a compound of divalent Yb or closes it.", "Beside the open 4f shell of trivalent Ce, Eu or Yb, the gap in r²SCAN usually opens at the 4f levels, and was 4 to 8 times too narrow in our tests on five oxides.", "With spin–orbit coupling a gap in r²SCAN is usually too narrow, so it needn't be nearer the real one than the gap without.", "r²SCAN can choose the wrong magnetic order, or give one to a crystal that really has none."], "caution": "Some of these results are doubtful; see the notes after them.", "values": {"gap_slope_with_pressure_meV_per_GPa": 5.3, "gap_slope_with_log_volume_eV": -0.59, "least_direct_gap_slope_with_log_volume_eV": -1.0, "log_moment_slope_with_log_volume": 0.01, "hydrostatic_bulk_modulus_GPa": 111}, "structure": {"cell": {"a": 8.028, "b": 15.98, "c": 3.497, "beta": 101.17}, "sites": [["Ca", "4b", 0, 0.1117, 0], ["Ca", "4b", 0.1192, 0.3165, 0.3235], ["Yb", "2a", 0.3632, 0, 0.6778], ["B", "2a", 0.7288, 0, 0.3711], ["B", "4b", 0.3081, 0.1932, 0.7534], ["O", "2a", 0.1935, 0, 0.0979], ["O", "2a", 0.5534, 0, 0.275], ["O", "4b", 0.148, 0.1732, 0.5573], ["O", "4b", 0.3156, 0.4254, 0.4189], ["O", "4b", 0.332, 0.2677, 0.9527], ["O", "4b", 0.4432, 0.1396, 0.7468]], "relaxed_in": "r²SCAN", "starting_structure": "a calculated one from the Open Quantum Materials Database"}, "ground_state": {"method": "r²SCAN", "program": "dft", "energy_above_hull_meV_per_atom": 9, "band_gap_eV": 0.88, "band_gap_with_spin_orbit_eV": 0.77, "magnetic_order": "ferromagnetic", "kind_of_order_is_decided_in_this_method": false}, "notes_on_the_results": {"notes": ["With 2% less and more volume (steps of 0.02 in ln V), and the shape and atoms relaxed, in the same magnetic order, the pressure changes by +2.31 and −2.12 GPa, which is a bulk modulus of 111 GPa. Each 1% of volume changes a by 0.30%, b by 0.33% and c by 0.39%, and the angles too.", "The r²SCAN gap changes by +11 meV when squeezed and by −13 meV when stretched, so dE/d ln V is −0.59 eV and dE/dP is 5.3 meV per GPa.", "The least direct gap changes by +19 meV when squeezed and by −21 meV when stretched, so its dE/d ln V is −1.00 eV and its dE/dP is 9.1 meV per GPa.", "The integral of the spin density's size, which is 0.06 μB per atom, changes by −0.02% when squeezed and by +0.03% when stretched, so d ln m/d ln V is 0.01. The net moment doesn't change.", "Its elastic constants didn't settle whether the structure is mechanically stable, and these results are for it with its symmetry kept.", "A slope of under 1 eV in the volume is within the method's error, so even its sign is unsure.", "The remaining notes are on the crystal's structure and ground state.", "The magnetic order is undecided, since the lowest states are too close to rank with confidence."]}, "run_times": {"this_property": ["r²SCAN relaxation in a fixed cell, 7 runs (18 atoms, 192 k-points, spin-polarised): from 3.6 min (3 steps) to 9.9 min (9 steps) on 16 vCPUs (AMD EPYC), summing to 44 min.", "r²SCAN relaxation in a fixed cell (18 atoms, 192 k-points, spin-polarised, 4 steps): 3.5 min on 32 vCPUs (AMD EPYC).", "r²SCAN single point with band energies, 7 runs (18 atoms, 192 k-points, spin-polarised): from 91 s to 3.5 min (both of those: bands at 64 k-points) on 16 vCPUs (AMD EPYC), summing to 16 min.", "Together these used 18 vCPU-hours."]}}